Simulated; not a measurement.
{"step": "Zn(C2H5)2* → Zn(C2H5)* + C2H5*", "covered_by": "Zn*, 16 in the cell, or 15.7 a nm²", "face": "Ru(0001)", "about": "Part of a network of reactions for the thermal atomic layer deposition of Ru on itself. The slab was cut from the crystal at rev-vdW-DF2's lattice (a = 2.711, c = 4.276 Å), and is 6.4 Å thick, with its lowest 50% of atoms held. In rev-vdW-DF2's tests of this slab with Cl, CO and an adatom, a finer k-mesh than the energies' moved an energy of adsorption by up to 0.01 eV (0.5%), a wider cell (where the site was the same) by 0.01 eV (0.6%), and more held layers by 0.07 eV (3.3%), where the percentages are of those energies' mean size.", "method": "Plane-wave PAW DFT in our DFT code. rev-vdW-DF2 made the structures and vibrations, from starts that learned potentials proposed, and r²SCAN+rVV10, optB88-vdW and RPBE are single points on those structures. optB88-vdW is close kin to rev-vdW-DF2, so their agreement shows little. RPBE has no dispersion, so it binds large fragments too weakly, to the slab and to each other. A star marks what is adsorbed. Energies are electronic, with no zero-point energy unless they say so. PET-MAD ran with D3 dispersion. The slab is Ru64, with its lowest 32 atoms held, in a cell of 1.02 nm² by 27.5 Å, with a dipole correction. Its k-mesh is 2×2 shifted for structures and 3×3 shifted for energies, which are extrapolated from a Gaussian smearing of 0.2 eV. Each energy had a search for lower electronic states. rev-vdW-DF2's also tested for a magnet, and the other methods have spin only where it found one. In a bond or a structure the slab's atoms are marked (s) and the layer's (l), and z is from the slab's highest atom under the layer alone. Atoms count as bonded within 1.22 times the sum of their covalent radii plus 0.1 Å, and hollows of different stacking aren't told apart. Wavenumbers are with the slab held still, so by the reduced mass the stretch of a bond to one of its atoms is too low, by up to about half where that atom is much the lighter. The layer is held still too, so the stretch of a heavy atom's bond to one of its light atoms can be several times too low. The layer serves as the surface. Its atoms stay near their places in the lowest arrangement found in which all touch the slab, and none of the slab's moves by over about 1.8 Å. Each energy is taken against that layer alone. Whatever the equation names is added to the whole layer. Whether such a layer would form, or last at a process's temperature, isn't tested here. Each reactant and product is at its lowest found, in a cell of its own with the whole layer.", "the_layer_alone_in_rev-vdW-DF2": {"copies_by_their_bonds": {"Zn to 3 Ru": 16}, "contacts_of_bonding_length_between_copies": {"Zn–Zn": 48}}, "search": "The learned potential PET-MAD began 18 scans and 40 guesses with the bonds half made, and refined the lowest. DFT tried 3 of its lowest paths, and a lower one may exist. Moves between sites are taken to be faster than the step.", "known_errors": ["Against 15 barriers of small molecules on Ru, Rh, Ir and NiAl, derived from measurements (three are those of functionals that match molecular beams, one of them RPBE), the mean absolute error was 0.41 eV (46% of the mean size) in rev-vdW-DF2, 0.50 (55%) in r²SCAN+rVV10, 0.35 (39%) in optB88-vdW and 0.16 (18%) in RPBE. On average rev-vdW-DF2 put the 7 from the gas 0.56 eV (77%) too low, the 5 splittings on the surface 0.29 eV (31%) too low and the 3 recombinations 0.28 eV (22%) too high. In rev-vdW-DF2, 29 differences between them of over 0.2 eV (0.87 on average) were 58% off, and 86% had the right sign. So rev-vdW-DF2 missed our pass mark (0.2 eV and 25%, with differences under 50% off and 85% right in sign). RPBE met it. Trends between faces are barely tested. No measured case had a halogen, a precursor or a large ligand, or was on Mo or a silicide.", "In all 26 whole reactions that were checked against tabulated enthalpies (of metal halides, carbonyls and RuO₄), all four methods put the way from the gaseous precursor to the film too far uphill, by a mean 1.6 to 1.9 eV a molecule (47% to 57% of the mean size). Their spread doesn't show this error, and how it's shared among the steps is unknown.", "That check is of clean faces. Among spectators only two values were checked, water's binding among O on Ru and CO's barrier to burning among O on Rh (with 0.44 of a layer, against the measured 0.5), and the mean absolute error was 0.18 eV (20% of the mean size) in rev-vdW-DF2, 0.33 (37%) in r²SCAN+rVV10, 0.18 (21%) in optB88-vdW and 0.27 (30%) in RPBE. These are too few for a pass.", "A lower arrangement may exist. A fragment that is no step's reactant has seldom had such a start.", "Of 161 random states and tops on covered faces, a search twice as long from another seed found one lower by over 0.1 eV for 29 (18%), by 1.12 eV at most, and only a higher one for 25. It found one for 1 of the 2 that had none.", "In 14 random cases with no spin in the narrower cells, VASP's r²SCAN+rVV10 gave the saddles' heights over their two ends within 0.008 eV of this program's on average (1.0% of their mean size), and 0.04 eV at worst."], "outcome": "The top is a saddle that was converged on DFT's forces, with a negative curvature along its mode. DFT relaxations from its two sides gave the structures before and after it. Those could stop at 0.05 eV/Å, so either may be a shelf and no true minimum.", "top_above_the_reactants_eV": {"covered": {"rev-vdW-DF2": 0.13, "r²SCAN+rVV10": 0.03, "optB88-vdW": 0.16, "RPBE": 0.28, "range": "0.25 eV, 167% of their mean size (0.13 eV without RPBE)"}}, "top_above_the_free_molecule_eV": {"covered": {"rev-vdW-DF2": -0.36, "r²SCAN+rVV10": -0.75, "optB88-vdW": -0.43, "RPBE": 0.77, "range": "1.52 eV, 263% of their mean size (0.39 eV without RPBE)", "signs": "differ, but only by RPBE's"}, "clean": {"rev-vdW-DF2": -1.21, "r²SCAN+rVV10": -1.6, "optB88-vdW": -1.26, "RPBE": 0.18}}, "rise_of_the_top_from_the_clean_face_eV": {"rev-vdW-DF2": 0.85, "r²SCAN+rVV10": 0.85, "optB88-vdW": 0.83, "RPBE": 0.59, "range": "0.26 eV, 33% of their mean size (0.02 eV without RPBE)", "signs": "agree"}, "rates": {"about": "By transition-state theory, at kT/h over the highest in free energy of the top and the two sides, with no tunnelling, diffusion or count of equivalent paths. Where two fragments meet, a constant is per site, and is to be multiplied by both coverages. The adsorbate's atoms vibrate harmonically on a rigid slab, with imaginary modes and those under 50 cm⁻¹ raised to that, which understates the entropy of what is loosely bound. They leave out the layer's own vibrations and the entropy of its arrangements. The products apart have no energy here, so no rise to them is counted.", "°C": [200, 300, 400], "forward": {"rev-vdW-DF2_zero_point_change_to_the_top_eV": -0.01, "rev-vdW-DF2_prefactor_over_the_top_at_300_°C_per_s": "6.3e+11", "log10_rate_constant_per_s": {"rev-vdW-DF2": [10.5, 10.7, 10.9], "r²SCAN+rVV10": [11.6, 11.6, 11.7], "optB88-vdW": [10.2, 10.5, 10.7], "RPBE": [8.8, 9.4, 9.7], "range": [2.8, 2.2, 2.0], "range_without_RPBE": [1.4, 1.1, 1.0]}}, "from_the_gas": {"about": "Of an ideal gas that is trapped at every collision, and then either leaves or takes this step, on 15 sites a nm².", "collisions_per_site_and_s_at_10_Pa": [7300.0, 6600.0, 6100.0], "log10_chance_per_collision": {"rev-vdW-DF2": [-0.9, -1.4, -1.7], "r²SCAN+rVV10": [0.0, 0.0, 0.0], "optB88-vdW": [-0.4, -0.8, -1.2], "RPBE": [-12.9, -11.3, -10.2], "range": [12.9, 11.3, 10.2], "range_without_RPBE": [0.9, 1.4, 1.7]}}}, "in_rev-vdW-DF2": {"apart": {"Zn(C2H5)2*": "Zn to 2 Zn"}, "along_the_path": {"before": {"eV_against_the_top_on_the_structures_mesh": -0.05, "parting_Zn1–C2_Å": 2.06, "bonded": "Zn to 3 Zn"}, "top": {"eV_against_the_top_on_the_structures_mesh": 0.0, "parting_Zn1–C2_Å": 2.32, "bonded": "Zn to 3 Zn; C to 1 Zn"}, "after": {"eV_against_the_top_on_the_structures_mesh": -0.2, "parting_Zn1–C2_Å": 3.59, "bonded": "Zn to 3 Zn; C to 1 Zn"}}, "at_the_top": {"bonds_to_the_slab_Å": {"Zn1–Zn(l)": [2.57, 2.59, 2.64], "C2–Zn(l)": [2.26]}, "own_bonds_Å": {"Zn1–C2": 2.32, "C2–C5": 1.53, "Zn1–C9": 1.98, "C9–C12": 1.52}, "bader_charge_e": -0.18, "bader_charges_e": {"Zn1": 0.5, "C2": -0.34, "C5": 0.03, "C9": -0.26, "C12": 0.04}, "work_function_eV": {"the_layer_alone": 4.74, "with_it": 4.43}, "wavenumbers_cm-1": "40i 20 48 61 69 80 106 124 162 168 205 227 255 316 482 513 595 858 893 925 926 980 1000 1115 1126 1182 1210 1358 1361 1384 1398 1427 1433 1435 1442 2875 2902 2903 2906 2925 2950 2959 2962 2971 2979", "structure_Å": "Zn1 0.00 0.00 4.27; C2 1.85 1.36 4.61; H3 2.36 2.30 4.34; H4 1.02 1.73 5.25; C5 2.80 0.45 5.38; H6 3.72 0.27 4.81; H7 3.09 0.90 6.35; H8 2.36 -0.54 5.60; C9 -0.76 -0.64 5.98; H10 0.09 -0.97 6.61; H11 -1.20 0.25 6.47; C12 -1.80 -1.75 5.84; H13 -2.65 -1.44 5.21; H14 -2.21 -2.06 6.82; H15 -1.37 -2.65 5.37; Zn(l) 0.11 -1.45 2.15; Zn(l) 1.52 0.97 2.41; Zn(l) -1.28 0.95 2.16"}}, "notes": ["The clean face's top is no saddle.", "In RPBE the reactant lies above the free molecule at this structure, so barriers and rates from that state mean little there."], "run_times": ["a search for a fragment's layers with the learned potential PET-MAD (82 atoms): 614 s on 16 vCPUs (AMD EPYC).", "anneals by molecular dynamics, and relaxations with a learned potential, and not DFT (80 atoms): 106 s on one shared H100.", "relaxations with a learned potential, and not DFT (80 atoms): 1 s on one shared H100.", "rev-vdW-DF2 relaxation of a slab in our DFT code, 3 runs (80 atoms): 33 to 54 s each on 16 vCPUs (AMD EPYC).", "rev-vdW-DF2 single point on a slab in our DFT code, with a search for lower electronic states, 4 runs (80 to 95 atoms): 42 to 554 s each on 16 vCPUs (AMD EPYC, Intel Xeon).", "a search for a fragment's poses with the learned potential PET-MAD (95 atoms): 1,537 s on 16 vCPUs (AMD EPYC).", "a search for a step's saddles with the learned potential PET-MAD (95 atoms): 1,462 s on 16 vCPUs (Intel Xeon).", "rev-vdW-DF2 search for a saddle and its ends in our DFT code, with the learned potential PET-MAD choosing the steps (95 atoms): 1,457 s on 16 vCPUs (Intel Xeon).", "r²SCAN+rVV10 single point on a slab in our DFT code, with a search for lower electronic states, 2 runs (80 to 95 atoms): 159 to 324 s each on 16 vCPUs (AMD EPYC).", "optB88-vdW single point on a slab in our DFT code, with a search for lower electronic states, 2 runs (80 to 95 atoms): 80 to 239 s each on 16 vCPUs (Intel Xeon).", "RPBE single point on a slab in our DFT code, with a search for lower electronic states, 2 runs (80 to 95 atoms): 57 to 126 s each on 16 vCPUs (Intel Xeon).", "rev-vdW-DF2 force constants of an adsorbate by finite differences in our DFT code, 3 runs (95 atoms): 481 to 2,276 s each on 16 vCPUs (AMD EPYC, Intel Xeon)."]}